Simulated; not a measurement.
{"material": "HfN on AlGaN₂(0001)", "family": "contacts to nitride semiconductors", "design": {"semiconductor": "AlGaN2", "face": "(0001)", "contact": "HfN"}, "name": "HfN on AlGaN₂(0001)", "semiconductor": "AlGaN2", "semiconductor_face": "(0001)", "contact": "HfN", "contact_structure": "rock salt", "contact_space_group": "Fm-3m", "spin": "none, so any magnetic order is left out", "terminating_element": null, "segregated_element": null, "method": "Periodic cells of alternating semiconductor and contact, each with two interfaces and its own orientation of the contact, which takes the strain. The learned potential PET-MAD chose each cell's endings and arrangement. Our DFT code then relaxed all but the semiconductor's middle in r²SCAN (PAW, 480 eV). A barrier joins r²SCAN's Fermi level to the bulk's HSE06 band edges through the electrostatic potential in that middle, with spin–orbit coupling in the valence edge. It is the named face's, and the interface energy is the mean of that face's and the opposite one's. The interface energy is against the bulk semiconductor and the strained contact, whose strain energy is the learned potential's, at the chemical potentials given, which are in the middle of any range that is left free, and against the pure element for any added atoms. That with no reservoir has each cell at the potentials that favour it least, of those that the two crystals allow with the difference between the two mixed elements held as given. A relaxation has settled once its forces are under 0.12 eV/Å and the next step promises under 0.03 eV, or once they are under 0.35 eV/Å and two steps have gained under 0.03 eV.", "check_against_measurements": {"summary": "This method failed its comparison with measurements on such contacts. Against published electron barriers of 13 contacts on GaN and AlN, it was 1.16 eV off (root mean square), though studies of n-type and p-type layers differ by more than that among themselves. Within one study, the difference between two contacts was 1.00 eV off, which is worse than the 0.42 eV of predicting none. AlGaN₂, BN, most compounds and interface energies are unchecked. That comparison came before the search was made to favour stoichiometric faces, and a rerun of most of its cases was still worse than predicting none. The calculated gaps of GaN and AlN are 3.15 and 5.61 eV, against a measured 3.43 (Liu et al., MRS Proceedings) and 6.02 (Physical Review B 82, 075208, 2010). So these values are this method's, and aren't known to be a real contact's.", "properties": {}}, "notes": ["across this face the ordered alloy is a stack of pure planes, and each face is tried with only three of its four endings, so which parent compound's layer the contact meets, and a surplus of up to a plane, needn't be a preference", "on this polar face the barrier is rough, as the potential's slope in the semiconductor's middle is followed in a straight line to the face", "every interface is clean and at 0 K; the search lets the outer 3 to 4 Å of each crystal mix, which for a reactive metal can take up most or all of the contact, as that may be only 11 Å thick", "the search is short and can miss the lowest arrangement, and the barriers have no image lowering or band bending", "the k-mesh is shifted to leave out the zone's centre, so states at a band's very edge aren't sampled; a negative barrier means that the Fermi level lies in the band, and its size is rough", "VASP supplied the band edges' small steps from the k-mesh to the true extrema, and the spin–orbit shift", "the two mixed elements' chemical potentials differ as the energies of formation of AlN and GaN do, or as nearly as the contact allows", "AlGaN₂ is an ordered crystal, which stands for the alloy with equal parts", "the search could add or remove outer atoms, so the element that meets the contact needn't be the one that usually ends this face"], "electron_barrier_eV": 1.5, "hole_barrier_eV": 2.69, "hse06_band_gap_eV": 4.18, "interface_energy_J_per_m2": 0.13, "interface_energy_with_no_reservoir_J_per_m2": 0.54, "values_are": "means over the cells", "cells_without_a_result": 0, "barrier_standard_error_eV": 0.19, "barrier_standard_error_is": "from the 0.27 eV by which such a contact's cells usually scatter", "chemical_potentials_against_the_elements_eV": {"Al": -2.6, "Ga": -0.65, "N": -0.65, "Hf": -3.11}, "cells": [{"contact_face": "(111)", "contact_strains_percent": [-1.7, -1.7], "area_angstrom2": 25.7, "formula": "Al12Ga15Hf13N42", "electron_barrier_eV": 1.5, "hole_barrier_eV": 2.69, "interface_energy_J_per_m2": 0.08, "rough_electron_barrier_at_the_opposite_face_eV": 1.82, "k_mesh": [6, 6, 1], "largest_force_eV_per_angstrom": 0.116, "relaxation_settled": true, "thickest_mixed_layer_angstrom": 0.0, "contact_atoms": 28, "contact_atoms_over_3.6_angstrom_from_the_semiconductors": 18, "structure_from_the_learned_potential": {"lattice_angstrom": [[0.0, 5.448, 0.0], [-4.718, -2.724, 0.0], [1.576, 0.911, 36.148]], "species": ["Hf", "Hf", "Hf", "N", "N", "N", "Hf", "N", "N", "N", "Ga", "Ga", "Ga", "N", "N", "N", "Al", "Al", "Al", "N", "N", "N", "Ga", "Ga", "Ga", "N", "N", "N", "Al", "Al", "Al", "N", "N", "N", "Ga", "Ga", "Ga", "N", "N", "N", "Al", "Al", "Al", "N", "N", "N", "Ga", "Ga", "Ga", "N", "N", "N", "Al", "Al", "Al", "N", "N", "N", "Ga", "Ga", "Ga", "N", "N", "N", "Hf", "Hf", "Hf", "N", "N", "N", "Hf", "Hf", "Hf", "N", "N", "N", "Hf", "Hf", "Hf", "N", "N", "N"], "cartesian_positions_angstrom": [[-1.578, 2.783, -14.457], [-4.671, 2.694, -14.456], [-3.202, -0.031, -14.454], [-0.099, 1.759, -13.429], [-1.576, -0.799, -13.43], [-3.053, 1.76, -13.429], [-1.576, 0.908, -11.883], [-1.573, 2.624, -10.557], [-3.061, 0.048, -10.558], [-0.087, 0.048, -10.558], [-3.244, 1.872, -9.84], [-1.574, 4.426, -9.84], [-4.621, -0.853, -9.841], [-3.161, 1.824, -7.899], [-4.702, -0.901, -7.899], [-1.573, 4.52, -7.899], [-0.008, 0.003, -7.312], [-1.572, 2.714, -7.312], [-3.138, 0.004, -7.312], [-3.143, 0.002, -5.43], [-0.004, 0.002, -5.43], [-1.574, 2.72, -5.431], [-4.717, -0.906, -4.755], [-1.573, 4.538, -4.755], [-3.148, 1.817, -4.755], [-4.718, -0.908, -2.798], [-1.573, 4.54, -2.798], [-3.145, 1.816, -2.798], [-3.145, 0.0, -2.226], [0.0, 0.0, -2.226], [-1.573, 2.724, -2.226], [-3.145, 0.0, -0.334], [0.0, 0.0, -0.334], [-1.573, 2.724, -0.334], [-4.718, -0.908, 0.334], [-1.573, 4.54, 0.334], [-3.145, 1.816, 0.334], [-4.718, -0.908, 2.3], [-1.573, 4.54, 2.3], [-3.145, 1.816, 2.3], [-3.145, 0.0, 2.872], [0.0, 0.0, 2.872], [-1.573, 2.724, 2.872], [-3.147, 0.001, 4.771], [-0.001, 0.001, 4.771], [-1.574, 2.725, 4.771], [-4.719, -0.907, 5.423], [-1.574, 4.541, 5.423], [-3.146, 1.817, 5.423], [-3.145, 1.817, 7.4], [-4.718, -0.907, 7.4], [-1.573, -0.907, 7.4], [-4.718, -2.722, 7.952], [-3.145, 0.002, 7.952], [-1.573, 2.725, 7.952], [-4.719, -2.722, 9.863], [-3.146, 0.002, 9.863], [-1.573, 2.726, 9.863], [-3.146, 1.819, 10.492], [-4.718, -0.905, 10.492], [-1.573, -0.905, 10.492], [-3.143, 1.817, 12.467], [-4.716, -0.907, 12.468], [-1.571, 4.541, 12.467], [-1.57, 0.91, 13.509], [-3.143, 3.634, 13.509], [-4.716, 0.91, 13.509], [-3.144, 0.0, 14.921], [-1.572, 2.724, 14.921], [-4.717, -2.724, 14.921], [-3.146, 1.817, 16.294], [-4.719, -0.907, 16.293], [-1.574, 4.541, 16.294], [-1.571, 0.908, 17.595], [-3.146, 3.632, 17.595], [-4.717, 0.907, 17.595], [-4.719, 2.728, 18.887], [-1.57, 2.722, 18.887], [-3.15, -0.002, 18.887], [-3.145, 1.817, 20.258], [-4.717, -0.907, 20.238], [-1.572, 4.542, 20.259]]}, "structure_relaxed_in_r2scan": {"lattice_angstrom": [[0.0, 5.448, 0.0], [-4.718, -2.724, 0.0], [1.567, 0.913, 36.09]], "species": ["Hf", "Hf", "Hf", "N", "N", "N", "Hf", "N", "N", "N", "Ga", "Ga", "Ga", "N", "N", "N", "Al", "Al", "Al", "N", "N", "N", "Ga", "Ga", "Ga", "N", "N", "N", "Al", "Al", "Al", "N", "N", "N", "Ga", "Ga", "Ga", "N", "N", "N", "Al", "Al", "Al", "N", "N", "N", "Ga", "Ga", "Ga", "N", "N", "N", "Al", "Al", "Al", "N", "N", "N", "Ga", "Ga", "Ga", "N", "N", "N", "Hf", "Hf", "Hf", "N", "N", "N", "Hf", "Hf", "Hf", "N", "N", "N", "Hf", "Hf", "Hf", "N", "N", "N"], "cartesian_positions_angstrom": [[-1.572, 2.779, -14.459], [-4.668, 2.694, -14.457], [-3.194, -0.03, -14.458], [-0.102, 1.758, -13.412], [-1.574, -0.792, -13.412], [-3.045, 1.757, -13.41], [-1.572, 0.907, -11.922], [-1.574, 2.632, -10.534], [-3.066, 0.046, -10.534], [-0.08, 0.046, -10.534], [-3.237, 1.869, -9.848], [-1.573, 4.435, -9.848], [-4.628, -0.855, -9.848], [-3.161, 1.823, -7.884], [-4.706, -0.898, -7.884], [-1.572, 4.524, -7.884], [-0.007, 0.005, -7.316], [-1.575, 2.717, -7.316], [-3.139, 0.003, -7.316], [-3.142, 0.002, -5.42], [-0.004, 0.002, -5.42], [-1.573, 2.72, -5.42], [-4.717, -0.907, -4.761], [-1.573, 4.538, -4.761], [-3.147, 1.817, -4.761], [-4.718, -0.908, -2.798], [-1.573, 4.54, -2.798], [-3.145, 1.816, -2.798], [-3.145, 0.0, -2.226], [0.0, 0.0, -2.226], [-1.573, 2.724, -2.226], [-3.145, 0.0, -0.334], [0.0, 0.0, -0.334], [-1.573, 2.724, -0.334], [-4.718, -0.908, 0.334], [-1.573, 4.54, 0.334], [-3.145, 1.816, 0.334], [-4.718, -0.908, 2.3], [-1.573, 4.54, 2.3], [-3.145, 1.816, 2.3], [-3.145, 0.0, 2.872], [0.0, 0.0, 2.872], [-1.573, 2.724, 2.872], [-3.144, -0.0, 4.768], [0.001, -0.001, 4.769], [-1.571, 2.723, 4.768], [-4.717, -0.909, 5.425], [-1.571, 4.539, 5.425], [-3.144, 1.815, 5.425], [-3.144, 1.815, 7.39], [-4.716, -0.909, 7.39], [-1.571, -0.909, 7.39], [-4.716, -2.725, 7.961], [-3.143, -0.001, 7.961], [-1.57, 2.723, 7.961], [-4.715, -2.725, 9.857], [-3.143, -0.002, 9.857], [-1.57, 2.722, 9.857], [-3.143, 1.815, 10.513], [-4.715, -0.909, 10.514], [-1.57, -0.909, 10.513], [-3.147, 1.817, 12.456], [-4.72, -0.906, 12.459], [-1.574, 4.542, 12.456], [-1.578, 0.911, 13.521], [-3.149, 3.635, 13.524], [-4.723, 0.912, 13.522], [-3.149, 0.003, 14.901], [-1.577, 2.727, 14.901], [-4.722, -2.721, 14.901], [-3.146, 1.815, 16.262], [-4.724, -0.904, 16.267], [-1.572, 4.541, 16.262], [-1.576, 0.909, 17.57], [-3.151, 3.635, 17.566], [-4.721, 0.911, 17.57], [-4.726, 2.73, 18.865], [-1.576, 2.726, 18.865], [-3.155, 0.004, 18.865], [-3.151, 1.818, 20.226], [-4.723, -0.905, 20.193], [-1.577, 4.544, 20.226]]}}, {"contact_face": "(111)", "contact_strains_percent": [-1.7, -1.7], "area_angstrom2": 25.7, "formula": "Al12Ga15Hf13N42", "electron_barrier_eV": 1.49, "hole_barrier_eV": 2.69, "interface_energy_J_per_m2": 0.19, "rough_electron_barrier_at_the_opposite_face_eV": 1.79, "k_mesh": [6, 6, 1], "largest_force_eV_per_angstrom": 0.041, "relaxation_settled": true, "thickest_mixed_layer_angstrom": 0.0, "contact_atoms": 28, "contact_atoms_over_3.6_angstrom_from_the_semiconductors": 18, "structure_from_the_learned_potential": {"lattice_angstrom": [[0.0, 5.448, 0.0], [-4.718, -2.724, 0.0], [0.008, -1.81, 36.253]], "species": ["Hf", "Hf", "Hf", "N", "N", "N", "Hf", "N", "N", "N", "Ga", "Ga", "Ga", "N", "N", "N", "Al", "Al", "Al", "N", "N", "N", "Ga", "Ga", "Ga", "N", "N", "N", "Al", "Al", "Al", "N", "N", "N", "Ga", "Ga", "Ga", "N", "N", "N", "Al", "Al", "Al", "N", "N", "N", "Ga", "Ga", "Ga", "N", "N", "N", "Al", "Al", "Al", "N", "N", "N", "Ga", "Ga", "Ga", "N", "N", "N", "Hf", "Hf", "Hf", "N", "N", "N", "Hf", "Hf", "Hf", "N", "N", "N", "Hf", "Hf", "Hf", "N", "N", "N"], "cartesian_positions_angstrom": [[-0.059, 1.842, -14.564], [-1.528, -0.881, -14.563], [-3.153, 1.753, -14.561], [-3.152, -0.125, -13.536], [-1.684, 2.781, -13.537], [-4.621, -2.667, -13.537], [-3.151, -1.817, -11.942], [-3.147, -0.118, -10.553], [-4.619, -2.667, -10.553], [-1.675, 2.78, -10.554], [-3.148, 1.704, -9.84], [-0.097, 1.87, -9.84], [-1.478, -0.854, -9.842], [-3.145, 1.794, -7.896], [-1.555, -0.898, -7.898], [-0.018, 1.825, -7.896], [-1.581, 2.728, -7.313], [-4.71, -2.721, -7.313], [-3.146, -0.01, -7.313], [-3.146, -0.004, -5.43], [0.003, 0.003, -5.43], [-1.578, 2.726, -5.43], [-4.721, -0.906, -4.755], [-1.572, 4.541, -4.755], [-3.146, 1.814, -4.755], [-4.718, -0.908, -2.798], [-1.573, 4.54, -2.798], [-3.145, 1.816, -2.798], [-3.145, 0.0, -2.226], [0.0, 0.0, -2.226], [-1.573, 2.724, -2.226], [-3.145, 0.0, -0.334], [0.0, 0.0, -0.334], [-1.573, 2.724, -0.334], [-4.718, -0.908, 0.334], [-1.573, 4.54, 0.334], [-3.145, 1.816, 0.334], [-4.718, -0.908, 2.3], [-1.573, 4.54, 2.3], [-3.145, 1.816, 2.3], [-3.145, 0.0, 2.872], [0.0, 0.0, 2.872], [-1.573, 2.724, 2.872], [-3.146, 0.001, 4.772], [-0.001, 0.001, 4.772], [-1.574, 2.725, 4.772], [-4.719, -0.907, 5.423], [-1.574, 4.541, 5.423], [-3.146, 1.817, 5.423], [-3.145, 1.817, 7.401], [-1.572, -0.907, 7.401], [0.0, 1.817, 7.401], [-3.145, 0.001, 7.95], [-1.572, 2.726, 7.95], [0.0, 0.001, 7.95], [-4.719, -2.722, 9.862], [-3.146, 0.002, 9.862], [-1.573, 2.726, 9.862], [-3.146, 1.818, 10.491], [-1.573, -0.906, 10.491], [-0.0, 1.818, 10.491], [-1.571, -0.906, 12.464], [-3.144, 1.818, 12.464], [-4.716, -0.906, 12.464], [-3.144, 0.003, 13.505], [-4.717, -2.721, 13.505], [-1.571, 2.727, 13.505], [-3.143, -1.815, 14.917], [-4.716, 0.908, 14.917], [-1.57, 0.908, 14.917], [-1.573, 4.541, 16.291], [-4.718, -0.907, 16.291], [-3.146, 1.817, 16.29], [-4.716, 2.724, 17.592], [-3.144, 0.002, 17.592], [-1.573, 2.724, 17.592], [-3.147, 3.628, 18.883], [-1.578, 0.911, 18.882], [-4.715, 0.911, 18.883], [-1.573, 4.542, 20.255], [-4.718, -0.906, 20.255], [-3.145, 1.817, 20.23]]}, "structure_relaxed_in_r2scan": {"lattice_angstrom": [[0.0, 5.448, 0.0], [-4.718, -2.724, 0.0], [0.006, -1.817, 36.178]], "species": ["Hf", "Hf", "Hf", "N", "N", "N", "Hf", "N", "N", "N", "Ga", "Ga", "Ga", "N", "N", "N", "Al", "Al", "Al", "N", "N", "N", "Ga", "Ga", "Ga", "N", "N", "N", "Al", "Al", "Al", "N", "N", "N", "Ga", "Ga", "Ga", "N", "N", "N", "Al", "Al", "Al", "N", "N", "N", "Ga", "Ga", "Ga", "N", "N", "N", "Al", "Al", "Al", "N", "N", "N", "Ga", "Ga", "Ga", "N", "N", "N", "Hf", "Hf", "Hf", "N", "N", "N", "Hf", "Hf", "Hf", "N", "N", "N", "Hf", "Hf", "Hf", "N", "N", "N"], "cartesian_positions_angstrom": [[-0.045, 1.839, -14.557], [-1.527, -0.886, -14.558], [-3.144, 1.761, -14.556], [-3.141, -0.131, -13.506], [-1.677, 2.782, -13.504], [-4.606, -2.666, -13.507], [-3.143, -1.819, -11.974], [-3.145, -0.11, -10.531], [-4.623, -2.669, -10.531], [-1.668, 2.778, -10.529], [-3.146, 1.711, -9.844], [-0.089, 1.868, -9.845], [-1.482, -0.856, -9.845], [-3.146, 1.798, -7.882], [-1.556, -0.9, -7.882], [-0.015, 1.826, -7.882], [-1.58, 2.727, -7.317], [-4.712, -2.719, -7.317], [-3.144, -0.008, -7.317], [-3.146, -0.004, -5.421], [0.004, 0.002, -5.421], [-1.576, 2.726, -5.422], [-4.72, -0.907, -4.761], [-1.571, 4.541, -4.761], [-3.145, 1.814, -4.761], [-4.718, -0.908, -2.798], [-1.573, 4.54, -2.798], [-3.145, 1.816, -2.798], [-3.145, 0.0, -2.226], [0.0, 0.0, -2.226], [-1.573, 2.724, -2.226], [-3.145, 0.0, -0.334], [0.0, 0.0, -0.334], [-1.573, 2.724, -0.334], [-4.718, -0.908, 0.334], [-1.573, 4.54, 0.334], [-3.145, 1.816, 0.334], [-4.718, -0.908, 2.3], [-1.573, 4.54, 2.3], [-3.145, 1.816, 2.3], [-3.145, 0.0, 2.872], [0.0, 0.0, 2.872], [-1.573, 2.724, 2.872], [-3.146, 0.0, 4.766], [-0.0, 0.0, 4.766], [-1.573, 2.724, 4.766], [-4.718, -0.908, 5.427], [-1.573, 4.54, 5.427], [-3.146, 1.816, 5.427], [-3.146, 1.816, 7.389], [-1.573, -0.908, 7.39], [-0.0, 1.816, 7.39], [-3.146, 0.0, 7.962], [-1.573, 2.724, 7.962], [-0.0, 0.0, 7.962], [-4.719, -2.724, 9.858], [-3.146, 0.001, 9.857], [-1.574, 2.724, 9.857], [-3.146, 1.817, 10.515], [-1.574, -0.907, 10.514], [-0.001, 1.816, 10.514], [-1.566, -0.912, 12.454], [-3.139, 1.812, 12.456], [-4.712, -0.911, 12.454], [-3.136, -0.005, 13.514], [-4.709, -2.729, 13.519], [-1.563, 2.719, 13.515], [-3.137, -1.82, 14.893], [-4.71, 0.903, 14.893], [-1.564, 0.903, 14.894], [-1.572, 4.537, 16.252], [-4.715, -0.908, 16.252], [-3.135, 1.81, 16.258], [-4.708, 2.718, 17.557], [-3.14, -0.006, 17.562], [-1.565, 2.722, 17.562], [-3.132, 3.624, 18.857], [-1.565, 0.903, 18.855], [-4.704, 0.9, 18.857], [-1.564, 4.534, 20.218], [-4.708, -0.912, 20.218], [-3.136, 1.811, 20.181]]}}], "notes_on_the_results": {"notes": ["the search could add or remove atoms at the chemical potentials given, as if from a reservoir, and the interface energy includes what that gained; had the two crystals been their only source, with pure elements left over or the alloy's proportions shifted, the same cells would give 0.54 J/m², or less if those elements reacted in turn"]}, "run_times": ["structure search with the learned potential PET-MAD, 3 runs (82 to 191 atoms): 313 to 1,271 s each on 16 vCPUs (AMD EPYC).", "r²SCAN relaxation in our DFT code, 2 runs (82 atoms): 95 to 164 s each on 16 vCPUs (AMD EPYC).", "r²SCAN single point in our DFT code (82 atoms): 129 s on 16 vCPUs (AMD EPYC).", "r²SCAN single point in our DFT code (82 atoms): 76 s on 16 vCPUs (AMD EPYC)."]}